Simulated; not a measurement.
{"property": "core-level binding energies and their shifts (XPS)", "surface": "bare hexagonal La₂O₃(0001)", "species": "SiMe2(NMe2)2 (bis(dimethylamino)dimethylsilane), adsorbed whole. 2 of its N are each bonded to 1 La of the surface; its Si is bonded to 1 O of the surface.", "structure_from": "r²SCAN+rVV10 in our DFT code relaxed it, after a search with a learned potential. It's the lowest structure found in which the adsorbate stays whole, and its reactions, which may lead lower, weren't searched for. In that functional it lies at -1.15 eV from the clean slab and the free adsorbate.", "series": ["Core levels after adsorption of SiMe2(NMe2)2 on bare oxides, changing the oxide"], "slab": "The slab was cut from the bulk crystal, with 2 layers of five planes, of which the lowest is held. Its back is bare and relaxed. Here its cell has 54 O, 36 La, Si, 6 C, 18 H and 2 N in all, on 1.20 nm², which makes 0.83 of the added species per nm².", "definition": "A binding energy is the energy that takes one electron out of that atom's core shell, with the other electrons relaxed and the nuclei held, as in the main line of an X-ray photoelectron spectrum (XPS). It counts from the clean face's vacuum level, with the substrate's own lines held where they are on the clean face, as spectra are aligned in practice. A measured spectrum counts from the sample's Fermi level, and so lies several eV lower, so it's the distances between the lines here, the substrate's included, that compare with one. A shift is this line less the other, so that a positive one is a higher binding energy. Its initial-state part is the change in the depth of the shell's Kohn–Sham level without a hole, and its final-state part is the rest, which is negative where the hole is better screened. Satellites, multiplets and vibrations are left out.", "method": "Plane-wave PAW DFT in VASP 6.6.1, in r²SCAN, HSE06 and PBEsol, all on that one structure, with a cutoff of 450 eV, real-space projectors, Gaussian smearing of 0.05 eV, the Γ point, and the Coulomb kernel cut off across the vacuum. The PAW files are O, La, Si_GW, C, H and N_GW. Each energy is the difference of two self-consistent total energies, with and without the hole (ΔSCF). The hole is spherical and has no spin, and the rest of the core is frozen. The runs have no spin. The electron leaves the slab. Our own classical correction turns the thin slab, with a hole in every cell, into a thick solid with one hole. It treats the hole as a charge in a layered dielectric (after Komsa and Pasquarello, Phys. Rev. Lett. 110, 095505, 2013), whose permittivity is the slab's own answer to a field in r²SCAN. With a hole the bands' fillings are held, with few or no empty bands, so VASP's warnings of too few bands and of their order are expected. The energy is minimised until a step gains under 3 meV, or for at most 16 steps (twice, if those still gain over 30), in PBEsol from the ground state's orbitals, and then in each other functional from the last one's. That aims at the state which grows out of the ground state, though where the hole pulls an empty level down, electrons can drift into it. Charges are Bader's, from critic2, and count the hole's own. They're only a rough guide to a shift, since a hole makes its atom's basin swell, and the border between two atoms of one element moves easily. So a species' gain of Bader electrons overstates what the hole draws from the slab, most of all where its atom is bonded to the surface. A bond here is a distance within about 0.4 Å of the sum of two covalent radii.", "scale": "The calculation gives only differences, so each functional is made to match one measured line of each element, which no shift depends on: Si 2p3/2 at 107.1 eV in SiH4 gas (our estimate from the 107.3 eV that Ozaki et al., 2016 give for Si 2p, which we take for the doublet's centre); N 1s at 405.52 eV in NH3 gas (as given by Jana and Herbert, 2023); C 1s at 290.84 eV in CH4 gas (as given by Wang and Chong, 2025); O 1s at 539.9 eV in H2O gas (as given by Ozaki et al., 2016).", "known_errors": "Our lab check was on OH, water and small molecules on oxides, half of them on TiO₂. r²SCAN missed 14 measured shifts between two lines of one element in one sample by 0.30 eV on average, or 11% of their mean size (HSE06 by 0.31 eV and PBEsol by 0.29 eV), and by 1.1 at most, and had the right sign in 14 of the 14 of 0.2 eV or more. It missed 4 distances between lines of unlike elements by 0.34 eV on average, or 0.16% (HSE06 by 0.26 eV and PBEsol by 0.53 eV), and by 0.5 at most. That met our own marks. It had no case like this one, with such a species on this sort of substrate, so these values' errors may be larger. On the molecules by which we chose the PAW files, r²SCAN's shifts differed on average from those of all-electron PySCF, whose whole core relaxes, by 0.18 eV for Si (7%; 6 molecules; 0.11 eV in the final-state part alone), 0.04 eV for N (1%; 8 molecules; 0.02 eV in the final-state part alone), 0.05 eV for C (1%; 10 molecules; 0.03 eV in the final-state part alone) and 0.03 eV for O (2%; 8 molecules; 0.05 eV in the final-state part alone). In tests on a few insulators and semiconductors, a line moved by 0.03 eV on average and 0.16 at most with the holes twice as far apart, at the same coverage (21 holes, in PBEsol); by 0.03 eV on average and 0.10 at most with a thicker slab (9 holes, in PBEsol); by 0.01 eV on average and 0.08 at most with a finer k-mesh (15 holes, in PBEsol); by 0.03 eV on average and 0.13 at most with a cutoff of 600 eV and exact projectors (9 holes, in r²SCAN). Between our thin slabs of one compound, the distance of the substrate's own lines from each other varies by up to about 0.4 eV (0.7 in SrTiO₃). No shift of a surface species from a free molecule was checked against measurements, and such a one also has the error of the face's vacuum level. The lines are for this coverage, and include the field of the species in the other cells. In three PBEsol tests outside metals, a quarter of the coverage moved a line by 0.14 to 0.37 eV, or 14 to 27% of the species' change to the vacuum level. A line also depends on its structure: bonds 0.02 Å shorter moved one molecule's Hf 4f by 0.22 eV.", "not_calculated": "La's line, which charge transfer splits in two.", "substrate": {"about": "Its own lines are of a hole on one atom near the clean slab's middle, which is only 5 Å under its outermost atoms, moved by their initial-state shifts to the mean of that element's atoms there.", "doubt": "The energy of the hole in O was slow to settle, so such a line, and the shifts from it, are less sure.", "binding_energy_eV": {"O 1s": {"r²SCAN": 533.14, "HSE06": 533.09, "PBEsol": 533.43}}, "electronic_permittivity_in_the_slab's_middle_in_r²SCAN": 4.4, "change_of_the_vacuum_level_from_the_clean_face's_in_r²SCAN_eV": 0.16}, "lines": [{"line": "Si 2p3/2", "atom": "Si1", "which_is": "Si in SiMe2(NMe2)2, bonded to 2 C and 2 N, and to O of the surface", "atoms_like_it_with_itself": 1, "bond_lengths_ang": {"C": [1.9, 1.9], "N": [1.98, 1.99], "surface O": [1.71]}, "height_over_the_clean_face's_outermost_heavy_atom_ang": 2.1, "doubt": "Its energy was slow to settle, as La₂O₃'s is without a hole too, and so is a little less sure.", "binding_energy_eV": {"r²SCAN": 105.02, "HSE06": 105.08, "PBEsol": 104.95}, "shifts": [{"from": "free SiMe2(NMe2)2's Si bonded to 2 N and 2 C", "eV": {"r²SCAN": -0.92, "HSE06": -0.89, "PBEsol": -0.95}, "initial-state_part_in_r²SCAN_eV": 0.34, "final-state_part_in_r²SCAN_eV": -1.26}], "in_r²SCAN": {"bader_charge_without_and_with_the_hole_e": [2.94, 2.33], "species'_gain_of_bader_electrons_with_the_hole": 0.3, "correction_for_the_hole's_images_already_included_eV": 3.22}}, {"line": "N 1s", "atom": "N2", "which_is": "N in SiMe2(NMe2)2, bonded to 2 C and Si, and to La of the surface", "atoms_like_it_with_itself": 2, "bond_lengths_ang": {"C": [1.46, 1.46], "Si": [1.98], "surface La": [2.62]}, "height_over_the_clean_face's_outermost_heavy_atom_ang": 2.0, "doubt": "Its energy was slow to settle, as La₂O₃'s is without a hole too, and so is a little less sure.", "binding_energy_eV": {"r²SCAN": 402.03, "HSE06": 402.09, "PBEsol": 402.21}, "shifts": [{"from": "free SiMe2(NMe2)2's N bonded to 2 C and Si", "eV": {"r²SCAN": -1.62, "HSE06": -1.59, "PBEsol": -1.6}, "initial-state_part_in_r²SCAN_eV": -0.22, "final-state_part_in_r²SCAN_eV": -1.4}], "in_r²SCAN": {"bader_charge_without_and_with_the_hole_e": [-1.38, -1.26], "species'_gain_of_bader_electrons_with_the_hole": 0.18, "correction_for_the_hole's_images_already_included_eV": 3.22}}, {"line": "C 1s", "atom": "C3", "which_is": "C in SiMe2(NMe2)2, bonded to 3 H and N", "atoms_like_it_with_itself": 4, "bond_lengths_ang": {"H": [1.09, 1.1, 1.1], "N": [1.46]}, "height_over_the_clean_face's_outermost_heavy_atom_ang": 2.8, "doubt": "Its energy was slow to settle, as La₂O₃'s is without a hole too, and so is a little less sure.", "binding_energy_eV": {"r²SCAN": 289.74, "HSE06": 289.77, "PBEsol": 289.72}, "shifts": [{"from": "free SiMe2(NMe2)2's C bonded to 3 H and N", "eV": {"r²SCAN": -1.3, "HSE06": -1.28, "PBEsol": -1.3}, "initial-state_part_in_r²SCAN_eV": -0.16, "final-state_part_in_r²SCAN_eV": -1.14}], "in_r²SCAN": {"bader_charge_without_and_with_the_hole_e": [0.35, -0.77], "species'_gain_of_bader_electrons_with_the_hole": 0.15, "range_of_the_like_atoms'_initial-state_shifts_from_this_one_eV": [-0.02, 0.08], "correction_for_the_hole's_images_already_included_eV": 3.29}}, {"line": "C 1s", "atom": "C4", "which_is": "C in SiMe2(NMe2)2, bonded to 3 H and Si", "atoms_like_it_with_itself": 2, "bond_lengths_ang": {"H": [1.09, 1.09, 1.09], "Si": [1.9]}, "height_over_the_clean_face's_outermost_heavy_atom_ang": 3.8, "doubt": "Its energy was slow to settle, as La₂O₃'s is without a hole too, and so is a little less sure.", "binding_energy_eV": {"r²SCAN": 288.17, "HSE06": 288.2, "PBEsol": 288.22}, "shifts": [{"from": "free SiMe2(NMe2)2's C bonded to 3 H and Si", "eV": {"r²SCAN": -1.41, "HSE06": -1.4, "PBEsol": -1.41}, "initial-state_part_in_r²SCAN_eV": -0.35, "final-state_part_in_r²SCAN_eV": -1.06}], "in_r²SCAN": {"bader_charge_without_and_with_the_hole_e": [-0.66, -1.36], "species'_gain_of_bader_electrons_with_the_hole": 0.16, "correction_for_the_hole's_images_already_included_eV": 3.43}}, {"line": "O 1s", "atom": "O5", "which_is": "surface O bonded to 3 La, and to Si of the species", "atoms_like_it_with_itself": 1, "bond_lengths_ang": {"La": [2.53, 2.57, 2.57], "species Si": [1.71]}, "height_over_the_clean_face's_outermost_heavy_atom_ang": 0.6, "doubt": "Its energy was slow to settle, as La₂O₃'s is without a hole too, and so is a little less sure.", "binding_energy_eV": {"r²SCAN": 534.46, "HSE06": 534.44, "PBEsol": 534.61}, "shifts": [{"from": "the substrate's own line", "eV": {"r²SCAN": 1.32, "HSE06": 1.35, "PBEsol": 1.19}, "initial-state_part_in_r²SCAN_eV": 0.68, "final-state_part_in_r²SCAN_eV": 0.64}], "in_r²SCAN": {"bader_charge_without_and_with_the_hole_e": [-1.53, -0.91], "correction_for_the_hole's_images_already_included_eV": 3.05}}], "agreement_of_the_functionals": {"shifts_whose_sign_they_agree_on": 5, "shifts_whose_sign_they_disagree_on": 0, "their_mean_span": "0.06 eV, or 4% of the shifts' mean size"}, "clean_face's_top_atoms'_binding_energies_in_r²SCAN_eV": ["O bonded to 3 La, 0.0 Å deep: 533.11", "O bonded to 6 La, 2.1 Å deep: 532.89"], "structure": {"about": "In Å, with z along the outward normal. The atoms with lines are numbered, and the rest of the species and the slab's nearest atoms follow.", "cell_ang": [[11.786, 0.0, 0.0], [-5.893, 10.207, 0.0], [0.0, 0.0, 25.0]], "atoms": ["Si1 0.00 0.00 0.00", "N2 -1.98 0.07 -0.12", "C3 2.81 -0.82 0.68", "C4 0.01 0.92 1.66", "O5 -0.01 0.67 -1.58", "H 0.90 0.66 2.25", "H 0.02 2.00 1.54", "H -0.87 0.67 2.26", "C 0.00 -1.89 0.13", "H -0.89 -2.35 -0.31", "H 0.00 -2.17 1.19", "H 0.88 -2.35 -0.32", "C -2.48 1.43 0.08", "C -2.79 -0.80 0.72", "H -2.40 1.76 1.13", "H -1.92 2.16 -0.52", "H -3.54 1.49 -0.19", "H -2.68 -0.59 1.79", "H -2.56 -1.85 0.55", "H -3.86 -0.66 0.48", "C 2.49 1.42 0.06", "N 1.98 0.07 -0.14", "H 1.93 2.15 -0.53", "H 3.55 1.48 -0.22", "H 2.43 1.74 1.11", "H 2.56 -1.86 0.52", "H 2.71 -0.61 1.76", "H 3.87 -0.68 0.43", "O 1.99 -2.81 -2.27", "O -2.02 -2.81 -2.26", "O 3.99 0.64 -2.48", "O -4.02 0.64 -2.43", "O 1.95 4.05 -2.15", "O -1.98 4.04 -2.15", "La -0.01 2.92 -2.73", "La 1.99 -0.50 -2.69", "La -2.02 -0.50 -2.67", "La 3.94 2.96 -2.76", "La -3.97 2.95 -2.76", "La -0.02 -3.91 -2.75", "O 1.74 1.74 -4.16", "O -1.78 1.73 -4.16", "O -0.02 -1.46 -4.13"]}, "run_times": ["the ground state of a slab in VASP, in PBEsol and then r²SCAN and then HSE06, with its answer to a field (117 atoms): 3,970 s on 16 vCPUs (Intel Xeon).", "a core hole of a slab in VASP, in PBEsol and then r²SCAN and then HSE06, 5 runs (117 atoms): 1,893 to 2,936 s each on 16 vCPUs (AMD EPYC, Intel Xeon)."]}